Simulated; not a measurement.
{"formula": "Ni2V2O7", "space_group": "C2/m", "property": "phonon spectrum", "method": {"name": "harmonic phonons by finite displacements in r²SCAN+U", "program": "The DFT code for the forces and phonopy 4.13 for the interpolation, with our own scripts for the force constants and sums", "known_error": "In our tests of r²SCAN on magnetic insulators, mostly with a U, the highest optical frequency at Γ, without any longitudinal shift, was typically 1% from the measured one and at worst 35% (17 crystals), and the entropy, which lacks the spins' part, up to 22% too low (4)."}, "notes": ["The force constants are from frozen waves at 6 distinct wavevectors, on a superlattice that is at least 9 Å across.", "The LO–TO splitting is from Born charges and ε∞ found by perturbation theory with PBEsol+U, on the crystal as relaxed in PBEsol+U, with a U of 6.2 eV on Ni and 2.4 eV on V, so the longitudinal modes and the highest frequency are less sure than the rest.", "The optical frequencies at Γ are without the shift of the longitudinal modes.", "The sums over the modes are given whether or not the crystal survives to each temperature, and leave out anharmonicity, thermal expansion and the spins' part.", "An instability between the calculated wavevectors could be missed, as could a weak one to a uniform strain.", "The Debye temperature is that of a Debye spectrum with the same mean frequency, and can lie far from the usual one, which rests on the sound waves.", "The dispersion's lines are in the reciprocal axes of the conventional cell, and run from Γ up to the wave that doubles the primitive cell. A point with * is interpolated, which is least sure for the lowest branches, and can make a real mode imaginary. At ζ = 0 the longitudinal modes have their shift for that direction. On a superlattice under 10 Å across, a low mode with * can be off by half or more, as one was in our test of HfVGe. Here the interpolation may well make the lowest modes too soft.", "Wavevectors q are in the reciprocal axes of the conventional cell. After ≡ comes the shortest equivalent one.", "The remaining notes are on the crystal's structure and ground state.", "In our tests on oxides of divalent Mn or Ni, the gap in r²SCAN with a U was mostly too narrow, by up to 1.8 eV.", "r²SCAN+U can choose the wrong magnetic order, or give one to a crystal that really has none."], "caution": "Some of these results are doubtful; see the notes after them.", "structure": {"cell": {"a": 6.245, "b": 8.577, "c": 4.94, "beta": 101.1}, "sites": [["Ni", "4g", 0, 0.317, 0], ["V", "4i", 0.249, 0, 0.3936], ["O", "2c", 0, 0, 0.5], ["O", "4i", 0.4181, 0, 0.7247], ["O", "8j", 0.2311, 0.1675, 0.2061]], "relaxed_in": "r²SCAN+U (U = 2.4 eV on Ni and 1 eV on V)", "starting_structure": "a calculated one from the Open Quantum Materials Database"}, "values": {"has_imaginary_modes": false, "highest_frequency_cm-1": 1020, "optical_frequencies_at_gamma_cm-1": [91, 122, 128, 170, 171, 181, 188, 200, 204, 261, 270, 295, 298, 300, 307, 338, 356, 365, 384, 403, 406, 490, 492, 619, 743, 748, 774, 860, 875, 923], "highest_longitudinal_frequency_at_gamma_cm-1": 1020, "frequencies_at_zone_boundary_cm-1": {"q = (1, 0, 1/2) ≡ (0, 1, 1/2)": [58, 86, 94, 131, 145, 158, 160, 162, 184, 196, 199, 223, 242, 279, 280, 299, 308, 332, 338, 349, 369, 379, 418, 420, 442, 498, 674, 708, 773, 799, 885, 911, 929], "q = (1/2, 1/2, 1/2)": [68, 86, 109, 123, 148, 154, 160, 173, 191, 212, 212, 232, 250, 262, 277, 310, 321, 330, 339, 346, 363, 389, 432, 444, 452, 466, 662, 760, 776, 828, 850, 901, 968], "q = (1/2, 1/2, 0)": [70, 82, 87, 112, 141, 148, 148, 167, 188, 198, 217, 230, 258, 262, 288, 308, 326, 327, 334, 372, 373, 377, 410, 433, 454, 488, 707, 729, 752, 830, 874, 881, 996], "q = (1, 0, 0) ≡ (0, 1, 0)": [81, 116, 125, 131, 138, 148, 176, 182, 189, 201, 213, 217, 236, 252, 262, 263, 321, 323, 345, 363, 372, 390, 397, 415, 456, 497, 627, 766, 774, 787, 856, 934, 937], "q = (0, 0, 1/2)": [90, 96, 96, 121, 136, 158, 167, 177, 194, 212, 225, 235, 238, 252, 260, 260, 289, 315, 344, 351, 389, 399, 411, 429, 459, 494, 655, 706, 796, 838, 839, 924, 945]}, "dispersion_cm-1": {"(ζ, 0, 0)": {"ζ = 0": [0, 0, 0, 122, 128, 157, 170, 171, 181, 188, 200, 246, 261, 270, 298, 300, 302, 338, 356, 365, 377, 384, 403, 420, 490, 492, 742, 748, 774, 774, 860, 875, 1008], "ζ = 1/2*": [68, 79, 98, 112, 136, 149, 150, 163, 180, 192, 208, 239, 261, 261, 293, 302, 316, 338, 355, 360, 362, 383, 412, 431, 471, 479, 707, 751, 778, 786, 860, 898, 998], "ζ = 1": [81, 116, 125, 131, 138, 148, 176, 182, 189, 201, 213, 217, 236, 252, 262, 263, 321, 323, 345, 363, 372, 390, 397, 415, 456, 497, 627, 766, 774, 787, 856, 934, 937]}, "(0, ζ, 0)": {"ζ = 0": [0, 0, 0, 90, 128, 135, 170, 171, 181, 188, 201, 204, 261, 295, 296, 298, 300, 307, 338, 356, 366, 384, 403, 406, 490, 496, 619, 743, 748, 860, 875, 923, 927], "ζ = 1/2*": [60, 74, 101, 106, 139, 148, 160, 175, 180, 199, 211, 214, 241, 277, 284, 292, 303, 310, 337, 360, 381, 383, 386, 418, 477, 494, 622, 748, 758, 835, 864, 929, 933], "ζ = 1": [81, 116, 125, 131, 138, 148, 176, 182, 189, 201, 213, 217, 236, 252, 262, 263, 321, 323, 345, 363, 372, 390, 397, 415, 456, 497, 627, 766, 774, 787, 856, 934, 937]}, "(0, 0, ζ)": {"ζ = 0": [0, 0, 0, 96, 122, 128, 171, 176, 181, 188, 200, 244, 261, 270, 298, 300, 305, 323, 338, 356, 365, 384, 403, 406, 490, 492, 619, 748, 774, 860, 875, 896, 936], "ζ = 1/4*": [62, 63, 97, 112, 116, 141, 164, 169, 188, 206, 210, 235, 248, 255, 289, 297, 300, 314, 329, 354, 384, 389, 408, 411, 481, 492, 634, 731, 784, 851, 853, 915, 941], "ζ = 1/2": [90, 96, 96, 121, 136, 158, 167, 177, 194, 212, 225, 235, 238, 252, 260, 260, 289, 315, 344, 351, 389, 399, 411, 429, 459, 494, 655, 706, 796, 838, 839, 924, 945]}}, "density_of_states": {"bin_width_cm-1": 100, "percent_of_modes": [7, 22, 18, 20, 12, 0, 3, 7, 6, 5, 0]}, "mean_frequency_cm-1": 379, "mean_frequency_by_element_cm-1": {"Ni": 190, "V": 397, "O": 429}, "debye_temperature_of_the_mean_frequency_K": 728, "widest_gap_cm-1": 121, "branch_groups": [{"branches": 26, "range_cm-1": [0, 498], "kinetic_energy_percent": {"O": 59, "Ni": 23, "V": 18}}, {"branches": 7, "range_cm-1": [619, 1020], "kinetic_energy_percent": {"O": 79, "V": 20}}], "zero_point_energy_meV_per_atom": 70.6, "vibrational_free_energy_meV_per_atom": {"50 K": 70, "100 K": 69, "200 K": 60, "298 K": 43, "600 K": -43, "1000 K": -212}, "vibrational_entropy_J_per_K_mol_atoms": {"50 K": 1.2, "100 K": 4.8, "200 K": 12.8, "298 K": 19.6, "600 K": 34.2, "1000 K": 46.2}, "isochoric_heat_capacity_J_per_K_mol_atoms": {"50 K": 2.8, "100 K": 8.1, "200 K": 15.0, "298 K": 18.6, "600 K": 22.8, "1000 K": 24.1}, "isochoric_specific_heat_at_298_K_J_per_g_K": 0.619, "mean_on_site_force_constant_N_per_m": {"Ni": 144, "V": 676, "O": 237}, "rms_displacement_along_one_axis_at_298_K_Å": null, "rms_displacement_along_one_axis_at_0_K_Å": null, "rms_displacement_by_axis_at_298_K_Å": null}, "ground_state": {"method": "r²SCAN+U", "program": "dft", "energy_above_hull_meV_per_atom": 51, "magnetic_order": "antiferromagnetic"}, "notes_on_the_results": {"notes": ["No mode is imaginary at the wavevectors that were calculated. Between them the interpolation dips to 6i cm⁻¹ in a few modes, which is probably its own error.", "The zone's boundary is listed only where a wave doubles the cell. The softest mode there has 64% of its kinetic energy on O, 22% on Ni and 15% on V. O moves furthest.", "The displacements are unsettled and may be far off, and the sums at 50 to 200 K are less sure than the rest, since they rest on the longest waves, which the interpolation makes too soft.", "The forces are those of its calculated antiferromagnetic order at 0 K.", "The remaining notes are on the crystal's structure and ground state.", "The crystal lies 51 meV per atom above another structure of this formula, a measured one (COD 9007601) in space group P2_1/c."]}, "run_times": {"this_property": ["r²SCAN+U single point, 90 runs (spin-polarised): from 19 s (22 atoms, 96 k-points) to 2.4 min (44 atoms, 48 k-points) on 16 vCPUs, summing to 1.8 h.", "PBEsol+U single point (22 atoms, 45 k-points, spin-polarised): 11 s on 4 vCPUs (AMD EPYC).", "PBEsol+U single point (22 atoms, 147 k-points, spin-polarised): 16 s on 16 vCPUs (AMD EPYC).", "PBEsol+U relaxation (22 atoms, 45 k-points, spin-polarised, 6 steps): 14 s on 16 vCPUs (AMD EPYC).", "PBEsol+U single point with band energies, 3 runs (22 atoms, 147 k-points, spin-polarised): from 18 s (bands at 26 k-points) to 26 s (bands at 91 k-points) on 16 vCPUs, summing to 63 s.", "PBEsol+U DFPT permittivity and Born charges with their ground state (22 atoms, 75 k-points, 144-point k-mesh for the field's response in a reduced basis, spin-polarised): 5.8 min on 16 vCPUs (AMD EPYC).", "phonopy, phonon spectrum and thermal properties from given force constants (11 atoms): 3 s on 4 vCPUs (AMD EPYC).", "phonopy, phonon density of states from given force constants (11 atoms): 2 s on 4 vCPUs (AMD EPYC).", "phonopy, phonon dispersion from given force constants (11 atoms): 2 s on 4 vCPUs (AMD EPYC).", "Together these used 31 vCPU-hours."]}}